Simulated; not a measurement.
{"formula": "KZnAuSe2", "space_group": "Cmme", "property": "spin–orbit splittings at the band edges", "method": {"name": "r²SCAN with spin–orbit coupling", "program": "dft", "known_error": "In our tests on 11 semiconductors with no atom heavier than tellurium, r²SCAN's split-off energies were typically 5% under the measured ones (in Carrier and Wei, arXiv:cond-mat/0403409), while its gaps are usually too narrow, and its spin splittings have had only one test against measurement (Sakano et al., arXiv:1205.3005)."}, "notes": ["The bands, and so the gap, were made self-consistent with spin–orbit coupling, with no atom moved.", "The crystal has an inversion, which with time reversal keeps every level twofold, so no band's spins are split.", "The remaining notes are on the crystal's structure and ground state.", "The gap in r²SCAN+rVV10 is typically 20 to 30% too narrow, by our tests."], "structure": {"cell": {"a": 6.025, "b": 13.279, "c": 6.503}, "sites": [["K", "4g", 0, 0.25, 0.2579], ["Zn", "4a", 0.25, 0, 0], ["Au", "4d", 0, 0, 0.5], ["Se", "8m", 0, 0.1115, 0.7978]], "relaxed_in": "r²SCAN+rVV10", "starting_structure": "a calculated one, made by putting other elements into a structure from the Materials Project or the Crystallography Open Database and relaxing it with the learned potential PET-OMat"}, "values": {"r²SCAN_gap_without_the_coupling_eV": 1.67, "r²SCAN_gap_with_the_coupling_eV": 1.6, "valence_top_at": "Γ", "conduction_bottom_at": "Γ", "valence_spin_splitting_meV": 0, "valence_spin_splitting_coefficient_α_eV_Å": 0, "conduction_spin_splitting_meV": 0, "conduction_spin_splitting_coefficient_α_eV_Å": 0}, "ground_state": {"method": "r²SCAN+rVV10", "program": "dft", "energy_above_hull_meV_per_atom": 30, "magnetic_order": "none"}, "notes_on_the_results": {"notes": ["Without the coupling, neither edge is a threefold level that lies clear of the other bands, so no split-off energy is given."]}, "run_times": {"this_property": ["r²SCAN single point, 2 runs (10 atoms): 11 s (36 k-points) and 17 s (144 k-points) on 4 vCPUs (Intel Xeon).", "r²SCAN single point with band energies, 2 runs (10 atoms, 36 k-points): 8 s (bands at 8 k-points) and 27 s (bands at 63 k-points) on 4 vCPUs (Intel Xeon).", "r²SCAN+SOC single point with band energies (10 atoms, 36 k-points, with a search for the band edges over many further k-points): 24 s on 16 vCPUs (Intel Xeon).", "Together these used 11 vCPU-minutes."]}}